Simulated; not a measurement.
{"molecule": "GaMe3(CO)", "what": "The cross section and rate for the ionisation of carbonyltrimethylgallium by electrons, with its polarisability, in the gas", "formula": "C4H9GaO", "ligands": {"Me": "methyl", "CO": "carbonyl"}, "about": "Each species is calculated as one molecule in vacuum, in its lowest form found. Molecules are chosen to fill series, and some have never been made.", "series": ["The ions of MMe3(CO), in the gas", "The ions of Ga(CO)X3, in the gas", "The ions of GaMe3L (L neutral), in the gas"], "method": {"structure": "The lowest form found of the neutral, a singlet, from starts that the learned potential OrbMol-v2 proposed. It was relaxed in ωB97X-D3(BJ), in PySCF.", "cross_section": "The binary-encounter-Bethe (BEB) model of Kim and Rudd (Phys. Rev. A 50, 3954), a formula with no fitted constant, on the binding and kinetic energies of Hartree–Fock orbitals from PySCF 2.15.1. Those are in def2-TZVP. The level with the largest share (100%) of the orbital that ωB97X-D3(BJ)'s ion lacks is moved to ωB97M-V's vertical ionisation energy, as is any that lies above that, and the others keep Hartree–Fock's energies, which are often too deep. The rates depend strongly on those levels, so they're rougher than the peak. It's the total over all the ions that a collision gives, but leaves out excitation followed by autoionisation. Orbitals of like energies are listed together. Atoms beyond Ne have that basis uncontracted, and SBKJC core potentials, after Huo and Kim (Chem. Phys. Lett. 319, 576). Ionisation from those cores is left out.", "on_G₀W₀'s_levels": "The same sum, on ωB97X-D3(BJ)'s orbitals in that basis, with their binding energies from PySCF's G₀W₀ (density-fitted, by analytic continuation), and with no level moved. Each estimates a band of the photoelectron spectrum, without spin–orbit coupling, though beyond about 20 eV a real band often breaks up into satellites. Levels that DFT puts deeper than 40 eV only keep DFT's energies, and are marked so. A level's make-up is Löwdin's, in the free atoms' orbitals.", "dipole_and_polarisability": "ωB97M-V without its VV10 term, in PySCF, with all electrons in x2c-TZVPPall and diffuse functions. The polarisability is the electronic part alone, from the dipole in small static fields."}, "checks_against_measurements": ["On 13 measured peak cross sections of main-group molecules (etchants, CO2 and halides of Si, Ga, Ge and Sn), BEB on Hartree–Fock's levels is off by a mean of 1.54 Å² (20.6%), and it misses the limits that were set beforehand (20% in values, 50% in their differences, and 85% of those with the right sign). Its mean signed error is -9.8%, and its largest is 3.71 Å². Its differences between related molecules are 38% off, and 10 of the 11 that are clearly not zero have the right sign. On those 13, BEB on G₀W₀'s levels is off by 22.7%, and misses the limits too. On 7 more (alcohols, oxides of nitrogen and C2H2), which are too few to judge, the two are off by 12.5% and 20.6%, or 16.1% and 19.5% with a rough value for SiMe4.", "The rates, and the cross sections away from the peak, aren't checked.", "On 240 measured photoelectron bands up to 20 eV, of 50 small closed-shell molecules with no metal (matched in order), G₀W₀ is off by a mean of 0.24 eV (1.6%) and at most 1.0 eV, which passes the limit of 3% that was set beforehand. On 58 measured first bands of closed shells, many with heavy atoms, G₀W₀ is off by a mean of 0.15 eV (1.3%) and at most 0.5 eV, which passes the limit of 3% that was set beforehand. Radicals' aren't checked.", "On 16 measured polarisabilities (of hydrides, halides, three metallocenes and OsO4), ωB97M-V is off by a mean of 0.31 Å³ (3.6%), which passes the limit of 6% that was set beforehand, as do its trends. It had no case like this one, so this counts as unchecked."], "vertical_ionisation_energy_eV": {"ωB97M-V": 9.36, "PBE0-D3(BJ)": 9.12, "r²SCAN-D4": 8.97, "B2GP-PLYP-D3(BJ)": 9.29, "CCSD(T)": 9.43}, "Hartree–Fock_orbitals_[binding_eV,kinetic_eV,electrons]": [[10.2, 34.7, 4, "moved to the ionisation energy"], [13.6, 32.7, 2], [14.2, 26.2, 6], [14.6, 24.8, 6], [17.3, 38.1, 2], [18.3, 54.2, 4], [22.7, 72.1, 2], [24.4, 38.2, 4], [25.0, 34.3, 2], [30.9, 347.6, 10], [42.3, 78.8, 2], [122.0, 166.8, 6], [178.0, 88.6, 2], [305.9, 436.0, 8], [563.2, 794.4, 2]], "BEB_cross_section_Å²": {"10 eV": 0.185, "12 eV": 0.791, "15 eV": 1.9, "20 eV": 5.12, "30 eV": 9.84, "50 eV": 13.9, "70 eV": 14.8, "100 eV": 14.6, "200 eV": 11.8, "500 eV": 7.14, "1000 eV": 4.43}, "its_peak": {"eV": 76, "Å²": 14.9}, "BEB_rate_coefficient_for_Maxwellian_electrons_m³_per_s": {"kT = 2 eV": {"value": 3.9e-16, "with_the_methods'_highest_and_lowest_ionisation_energies": [3.8e-16, 5e-16]}, "kT = 3 eV": {"value": 3e-15, "with_the_methods'_highest_and_lowest_ionisation_energies": [2.9e-15, 3.4e-15]}, "kT = 5 eV": {"value": 1.9e-14, "with_the_methods'_highest_and_lowest_ionisation_energies": [1.9e-14, 2.1e-14]}, "kT = 10 eV": {"value": 9.9e-14, "with_the_methods'_highest_and_lowest_ionisation_energies": [9.9e-14, 1e-13]}}, "on_G₀W₀'s_levels": {"G₀W₀_levels_[binding_eV,kinetic_eV,electrons,make-up]": [[9.6, 37.3, 4, "73% C 2p"], [12.7, 36.6, 2, "51% C 2p"], [13.4, 27.3, 6, "58% C 2p, 39% H 1s"], [13.7, 25.7, 6, "59% C 2p, 33% H 1s"], [15.7, 37.3, 2, "39% C 2p, 29% C 2s"], [17.6, 55.7, 4, "71% O 2p, 27% C 2p"], [20.5, 73.1, 2, "62% O 2p, 21% O 2s"], [21.4, 50.8, 4, "47% C 2s, 37% H 1s"], [21.9, 43.7, 2, "48% C 2s, 36% H 1s"], [25.0, 342.0, 10, "97% Ga 3d"], [36.6, 80.0, 2, "58% O 2s"], [104.2, 165.6, 6, "100% Ga 3p", "DFT's"], [155.0, 87.9, 2, "99% Ga 3s", "DFT's"], [279.9, 435.5, 8, "99% C 1s", "DFT's"], [526.6, 793.7, 2, "100% O 1s", "DFT's"]], "BEB_cross_section_Å²": {"10 eV": 0.113, "12 eV": 0.664, "15 eV": 2.17, "20 eV": 5.67, "30 eV": 10.8, "50 eV": 15.1, "70 eV": 16.0, "100 eV": 15.7, "200 eV": 12.7, "500 eV": 7.75, "1000 eV": 4.82}, "its_peak": {"eV": 76, "Å²": 16.1}, "BEB_rate_coefficient_for_Maxwellian_electrons_m³_per_s": {"kT = 2 eV": 3.8e-16, "kT = 3 eV": 3.1e-15, "kT = 5 eV": 2e-14, "kT = 10 eV": 1.1e-13}, "agreement": "Its first level, at 9.56 eV, is 2% above ωB97M-V's vertical ionisation energy without its spin–orbit shift. Its peak is 8% above that on Hartree–Fock's levels, and its rate at kT = 3 eV is 4% above theirs."}, "in_ωB97M-V": {"dipole_moment_D": 1.2, "mean_polarisability_Å³": 12.3}, "atoms_in_ωB97X-D3(BJ)_Å": "Ga 0.000 0.000 0.000; C -1.152 1.590 -0.251; H -0.934 2.051 -1.230; H -0.973 2.362 0.515; H -2.224 1.337 -0.245; C -0.540 -1.729 -0.799; H -1.631 -1.880 -0.775; H -0.058 -2.587 -0.303; H -0.234 -1.755 -1.859; C 1.855 0.235 0.652; H 1.940 1.049 1.389; H 2.511 0.497 -0.196; H 2.260 -0.686 1.101; C -0.941 -0.539 2.294; O -1.360 -0.768 3.313", "run_times": ["ωB97X-D3(BJ) relaxations of a neutral species, with its vibrations, and its single points in four functionals and with spin–orbit coupling, and its ions at that structure, its Hartree–Fock orbitals and its dipole in small fields, in PySCF (15 atoms): 640 s on 8 vCPUs (AMD EPYC).", "ωB97X-D3(BJ) single points of a neutral and its cation, with the neutral's Hartree–Fock orbitals and G0W0 levels, in PySCF (15 atoms): 147 s on 4 vCPUs (AMD EPYC)."]}